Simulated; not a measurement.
{"formula": "SrYCuSe3", "space_group": "P2_1/m", "property": "band gap", "method": {"name": "HSE06, without phonons or spin–orbit coupling, but for the values that name the coupling", "program": "dft", "known_error": "In our tests on 80 compounds of Cu or Ag, HSE06 missed the measured gap by 0.35 eV on average, and was usually too narrow."}, "caution": "The crystal's structure or ground state is in some doubt; see the notes after the results.", "structure": {"cell": {"a": 8.497, "b": 4.057, "c": 8.975, "beta": 103.84}, "sites": [["Sr", "2e", 0.1886, 0.25, 0.2405], ["Y", "2e", 0.6744, 0.25, 0.1663], ["Cu", "2e", 0.079, 0.25, 0.5825], ["Se", "2e", 0.1005, 0.25, 0.8632], ["Se", "2e", 0.5624, 0.25, 0.8342], ["Se", "2e", 0.7781, 0.25, 0.4865]], "relaxed_in": "r²SCAN+rVV10", "starting_structure": "a calculated one from the Alexandria database"}, "values": {"band_gap_eV": 1.49, "gap_type": "direct", "valence_top_at": "Γ", "conduction_bottom_at": "Γ", "least_direct_gap_eV": 1.49, "band_gap_with_spin_orbit_eV": 1.48}, "ground_state": {"method": "r²SCAN+rVV10", "program": "dft", "energy_above_hull_meV_per_atom": 21, "band_gap_eV": 0.85, "magnetic_order": "none"}, "notes_on_the_results": {"notes": ["The gap with spin–orbit coupling is HSE06's, less the 0.01 eV that the coupling takes from the gap in r²SCAN on this structure.", "The remaining notes are on the crystal's structure and ground state.", "The crystal lies 21 meV per atom above another structure of this formula, one built by analogy with a form of SrGdCuSe₃, in space group Pnma."]}, "run_times": {"this_property": ["HSE06 single point with band energies (12 atoms, 48 k-points, bands at 3 k-points): 23 s on 16 vCPUs (AMD EPYC).", "r²SCAN single point, 2 runs (12 atoms): 20 s (36 k-points) and 44 s (144 k-points) on 4 vCPUs (Intel Xeon).", "r²SCAN single point with band energies (12 atoms, 72 k-points, bands at 146 k-points): 11 s on 16 vCPUs (AMD EPYC).", "r²SCAN single point with band energies (12 atoms, 72 k-points, bands at 23 k-points): 31 s on 4 vCPUs (Intel Xeon).", "r²SCAN+SOC single point with band energies (12 atoms, 48 k-points, with a search for the band edges over many further k-points): 32 s on 16 vCPUs (Intel Xeon).", "Together these used 24 vCPU-minutes.", "Of these, the runs added for a study of the band edges with spin–orbit coupling (methods run: r²SCAN, r²SCAN+SOC) used 18 vCPU-minutes.", "A calculation may also rest on runs that weren't added for it."]}}